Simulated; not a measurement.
{"fragment": "O2", "formula": "O2", "covered_by": "tmm*, 3 in the cell, or 2.9 a nm²", "abbreviations": {"tmm": "trimethylenemethane, C4H6"}, "face": "Ru(0001)", "about": "Part of a network of reactions for the thermal atomic layer deposition of Ru on itself. The slab was cut from the crystal at rev-vdW-DF2's lattice (a = 2.711, c = 4.276 Å), and is 6.4 Å thick, with its lowest 50% of atoms held. In rev-vdW-DF2's tests of this slab with Cl, CO and an adatom, a finer k-mesh than the energies' moved an energy of adsorption by up to 0.01 eV (0.5%), a wider cell (where the site was the same) by 0.01 eV (0.6%), and more held layers by 0.07 eV (3.3%), where the percentages are of those energies' mean size.", "method": "Plane-wave PAW DFT in our DFT code. rev-vdW-DF2 made the structures and vibrations, from starts that learned potentials proposed, and r²SCAN+rVV10, optB88-vdW and RPBE are single points on those structures. optB88-vdW is close kin to rev-vdW-DF2, so their agreement shows little. RPBE has no dispersion, so it binds large fragments too weakly, to the slab and to each other. A star marks what is adsorbed. Energies are electronic, with no zero-point energy unless they say so. PET-MAD ran with D3 dispersion. The slab is Ru64, with its lowest 32 atoms held, in a cell of 1.02 nm² by 22.5 Å, with a dipole correction. Its k-mesh is 2×2 shifted for structures and 3×3 shifted for energies, which are extrapolated from a Gaussian smearing of 0.2 eV. Each energy had a search for lower electronic states. rev-vdW-DF2's also tested for a magnet, and the other methods have spin only where it found one. In a bond or a structure the slab's atoms are marked (s) and the layer's (l), and z is from the slab's highest atom under the layer alone. Atoms count as bonded within 1.22 times the sum of their covalent radii plus 0.1 Å, and hollows of different stacking aren't told apart. Wavenumbers are with the slab held still, so by the reduced mass the stretch of a bond to one of its atoms is too low, by up to about half where that atom is much the lighter. The layer is held still too, so the stretch of a heavy atom's bond to one of its light atoms can be several times too low. The layer's copies are spectators, and whatever the equation names is added to them. Every structure has that same count, which stay whole on the slab but are arranged anew, and its energy is taken against the layer alone, as its own search arranged it, which needn't be the lowest way. What is added can squeeze the spectators into the rest of a small cell, which can cost more than on a wide face at this coverage. Only a metal atom that is added, bare or in a complex, may bond to spectators, and not if one of its ligands is their like. Any other bond to one counts as another species, and so as another step. Whether such a layer would form, or last at a process's temperature, isn't tested here.", "the_layer_alone_in_rev-vdW-DF2": {"copies_by_their_bonds": {"C to 1 Ru (×3)": 2, "C to 1 Ru (×4)": 1}}, "known_errors": ["Against 9 binding energies of H, O and small molecules on Ru, Rh and Ir, derived from measurements, the mean absolute error was 0.33 eV (29% of the mean size) in rev-vdW-DF2, 0.49 (43%) in r²SCAN+rVV10, 0.33 (29%) in optB88-vdW and 0.29 (25%) in RPBE. In rev-vdW-DF2, all of them were too strong. RPBE's error is mostly that of NH₃ and two alkanes, which it binds too weakly or not at all. In rev-vdW-DF2, 7 differences between them of over 0.2 eV (0.61 on average) were 25% off, and 100% had the right sign. So rev-vdW-DF2 missed our pass mark (0.2 eV and 25%, with differences under 50% off and 85% right in sign). Trends between faces are barely tested. No measured case had a halogen, a precursor or a large ligand, or was on Mo or a compound.", "That check is of clean faces. Among spectators only two values were checked, water's binding among O on Ru and CO's barrier to burning among O on Rh (with 0.44 of a layer, against the measured 0.5), and the mean absolute error was 0.18 eV (20% of the mean size) in rev-vdW-DF2, 0.33 (37%) in r²SCAN+rVV10, 0.18 (21%) in optB88-vdW and 0.27 (30%) in RPBE. These are too few for a pass.", "A lower arrangement may exist. A fragment that is no step's reactant has seldom had such a start.", "Of 161 random states and tops on covered faces, a search twice as long from another seed found one lower by over 0.1 eV for 29 (18%), by 1.12 eV at most, and only a higher one for 25. It found one for 1 of the 2 that had none.", "In 14 random cases with no spin in the narrower cells, VASP's r²SCAN+rVV10 gave the saddles' heights over their two ends within 0.008 eV of this program's on average (1.0% of their mean size), and 0.04 eV at worst."], "search": "The learned potential PET-MAD relaxed 56 starts, and then 48 changes to the lowest. The starts brought the free molecule down onto the layer or into a hole in it, or took its poses from the clean face, so a lower form may lie behind a barrier. One more had DFT's state on the clean face, held while the spectators settled. Another learned potential relaxed the lowest again. DFT relaxed 6 of the proposed structures.", "reaction": "O2(g) → O2*", "its_energy_eV": {"covered": {"rev-vdW-DF2": -2.26, "r²SCAN+rVV10": -2.25, "optB88-vdW": -2.26, "RPBE": -1.03, "range": "1.23 eV, 63% of their mean size (0.01 eV without RPBE)", "signs": "agree"}}, "in_rev-vdW-DF2": {"bonded": "O to 1 Ru; O to 2 Ru", "bonds_to_the_slab_Å": {"O1–Ru(s)": [2.0], "O2–Ru(s)": [2.1, 2.23]}, "own_bonds_Å": {"O1–O2": 1.48}, "bader_charge_e": -0.99, "bader_charges_e": {"O1": -0.49, "O2": -0.51}, "work_function_eV": {"the_layer_alone": 4.04, "with_it": 4.37}, "wavenumbers_cm-1": "162 222 288 391 452 638", "to_the_nearest_spectators_Å": ["O2–H(l) 2.05", "O1–H(l) 2.21", "O2–H(l) 2.46"], "structure_Å": "O1 0.00 0.00 1.79; O2 -0.25 -1.45 1.64; Ru(s) -0.36 0.62 -0.08; Ru(s) -1.70 -1.72 -0.04; Ru(s) 0.89 -1.77 -0.08; H(l) -0.82 -3.22 2.52; H(l) -2.09 -0.11 2.47; H(l) 1.57 -2.89 2.46"}, "notes": ["So that value says nothing of the layer's effect, and isn't given."], "doubts": ["Some of these results are doubtful; see the notes after them."], "notes_on_the_results": {"doubts": ["In rev-vdW-DF2 3 of 6 starts of O2* didn't stay as they were. The lowest of those became 2 O*, 2.86 eV below the given state, which may be short-lived."]}, "run_times": ["a search for a fragment's layers with the learned potential PET-MAD (124 atoms): 1,843 s on 16 vCPUs (AMD EPYC).", "anneals by molecular dynamics, and relaxations with a learned potential, and not DFT (94 atoms): 102 s on one shared H100.", "relaxations with a learned potential, and not DFT, 2 runs (94 to 96 atoms): 1 to 2 s each on one shared H100.", "rev-vdW-DF2 relaxation of a slab in our DFT code, 10 runs (94 to 96 atoms): 94 to 562 s each on 16 vCPUs (AMD EPYC, Intel Xeon).", "rev-vdW-DF2 single point on a slab in our DFT code, with a search for lower electronic states, 4 runs (94 to 96 atoms): 39 to 524 s each on 16 vCPUs (AMD EPYC, Intel Xeon).", "a search for a fragment's poses with the learned potential PET-MAD (66 atoms): 117 s on 16 vCPUs (AMD EPYC).", "a search for a fragment's poses among spectators with the learned potential PET-MAD (96 atoms): 266 s on 16 vCPUs (AMD EPYC).", "a search for spectators' places around a held fragment with the learned potential PET-MAD (96 atoms): 159 s on 16 vCPUs (AMD EPYC).", "r²SCAN+rVV10 single point on a slab in our DFT code, with a search for lower electronic states, 2 runs (94 to 96 atoms): 159 to 462 s each on 16 vCPUs (Intel Xeon).", "optB88-vdW single point on a slab in our DFT code, with a search for lower electronic states, 2 runs (94 to 96 atoms): 52 to 66 s each on 16 vCPUs (AMD EPYC, Intel Xeon).", "RPBE single point on a slab in our DFT code, with a search for lower electronic states, 2 runs (94 to 96 atoms): 52 s each on 16 vCPUs (AMD EPYC, Intel Xeon).", "rev-vdW-DF2 force constants of an adsorbate by finite differences in our DFT code (96 atoms): 678 s on 16 vCPUs (Intel Xeon)."]}